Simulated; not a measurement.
{"formula": "GaAl3N4", "space_group": "Cm", "property": "point defect", "of": {"defect": "N on Al's site", "site": ["Al", "2a", 0.4992, 0, 0.4999]}, "method": {"name": "HSE06 supercell at one k-point, with the atoms held where r²SCAN left them after a search in PBEsol, and corrected for its size", "program": "VASP 6.6.1, with our DFT code for the band gap and the permittivities, and pydefect 0.10.1 for the correction", "known_error": "This sort of defect wasn't checked systematically, but donors' levels deeper than 0.1 eV were 0.3 eV from measured ones on average, and anion vacancies' 0.5 eV."}, "notes": ["Only the nearest neighbours are listed, so longer bonds may be left out.", "The remaining notes are on the crystal's structure and ground state.", "The gap in r²SCAN is typically 20 to 30% too narrow, by our tests."], "caution": "Some of these results are doubtful; see the notes after them.", "values": {"host_band_gap_eV": 4.89, "stable_charges": [2, 1, 0, -1, -2, -3], "further_charges_may_be_stable": true, "transition_levels": [{"charges": "+2/+1", "above_valence_band_eV": 1.16, "below_conduction_band_eV": 3.73}, {"charges": "+1/0", "above_valence_band_eV": 2.16, "below_conduction_band_eV": 2.73}, {"charges": "0/-1", "above_valence_band_eV": 2.78, "below_conduction_band_eV": 2.11}, {"charges": "-1/-2", "above_valence_band_eV": 3.51, "below_conduction_band_eV": 1.38}, {"charges": "-2/-3", "above_valence_band_eV": 3.89, "below_conduction_band_eV": 1.0}]}, "structure": {"cell": {"a": 11.437, "b": 3.125, "c": 5.41, "beta": 118.23}, "sites": [["Ga", "2a", 0, 0, 0], ["Al", "2a", 0.2479, 0, 0.5825], ["Al", "2a", 0.4992, 0, 0.4999], ["Al", "2a", 0.7503, 0, 0.0836], ["N", "2a", 0.1937, 0, 0.1936], ["N", "2a", 0.4357, 0, 0.7633], ["N", "2a", 0.6886, 0, 0.6899], ["N", "2a", 0.9389, 0, 0.2791]], "relaxed_in": "r²SCAN", "starting_structure": "an ordered model of a disordered alloy, made by putting other elements into a structure from the Materials Project or the Crystallography Open Database and relaxing it with the learned potential PET-OMat"}, "ground_state": {"method": "r²SCAN", "program": "our DFT code", "energy_above_hull_meV_per_atom": 5, "magnetic_order": "none"}, "notes_on_the_results": {"notes": ["Charges from +2 to −4 were calculated, in a supercell of 64 atoms whose images lie 9.7 Å apart. There, at one mean-value k-point, away from Γ, VASP relaxed 29 defect structures with PBEsol, and then, with r²SCAN, the best at each charge that the defect held. A relaxation stops, often at its first step in the second functional, once it is predicted to gain under 4 meV more in the first or 8 meV in the second, and that gain is counted. One that runs out of steps may have up to 50 meV left. The size correction (after Kumagai and Oba) uses a static permittivity of 8.1 to 9.4 by axis. Of three sites it is on the one that is lowest at a charge of +2, by 0.21 and 0.24 eV in PBEsol. Its other charges were started only there, and on another site its levels may differ.", "VASP then ran HSE06 on seven of the defect's structures and on the perfect cell, with the atoms held. Those are the states that were stable in r²SCAN or might become so, and the hybrid hasn't tested any other charge. The valence-band top is the perfect cell's highest level, moved by r²SCAN's step from its k-point to the true top, and the gap of 4.9 eV is HSE06's by our DFT code.", "As the Fermi level rises through the gap, the defect's charge seems to go from +2 to +1, then 0, then −1, then −2, then −3. (+2/+1) lies 1.16 eV above the valence-band top and 3.73 eV below the conduction-band bottom. (+1/0) lies 2.16 eV above the valence-band top and 2.73 eV below the conduction-band bottom. (0/−1) lies 2.78 eV above the valence-band top and 2.11 eV below the conduction-band bottom. (−1/−2) lies 3.51 eV above the valence-band top and 1.38 eV below the conduction-band bottom. (−2/−3) lies 3.89 eV above the valence-band top and 1.00 eV below the conduction-band bottom.", "Counting from the valence-band top, the study from r²SCAN's energies, in the same gap, has (+2/+1) at 1.05 eV; (+1/0) at 2.27 eV; (0/−1) at 2.69 eV; (−1/−2) at 3.48 eV; (−2/−3) at 3.96 eV.", "At a charge of +2, it has 4 N at 1.54 to 1.59 Å, where Al had 4 N at 1.88 to 1.91 Å. At a charge of +1, with one unpaired electron and 81% of the atoms' spin on two N, it has 3 N at 1.50 Å, where Al had 4 N at 1.88 to 1.91 Å, and lies 0.3 Å off the site. At a charge of 0, it has 3 N at 1.53 to 1.57 Å, where Al had 4 N at 1.88 to 1.91 Å. At a charge of −1, with one unpaired electron and 75% of the atoms' spin on one N, it has 2 N at 1.49 Å, where Al had 4 N at 1.88 to 1.91 Å, and lies 0.5 Å off the site. At a charge of −2, it has 1 N at 1.29 Å, where Al had 4 N at 1.88 to 1.91 Å, and lies 1.7 Å off the site.", "At a charge of −2, HSE06 leaves a force of 1.8 eV/Å, net of any in the perfect cell, on an atom, so that state might gain up to some tenths of an eV by relaxing.", "The study in r²SCAN has these doubts, which the hybrid hasn't tested. A separate search, for the crystal's doping limits, found this defect lower, with a formation energy at the valence-band top of 18.91 eV at a charge of −3, though perhaps on another site. So a stable charge or a level may be missing or wrong here.", "HSE06 often makes so wide a gap too narrow, by a few tenths of an eV or, in the widest, by over 2 eV, so levels may lie further from one edge or both than is given, and one just inside the true gap may be missed.", "Another form of this crystal is 3 meV per atom lower, so this one may be unstable to a distortion that this supercell can't hold."]}, "run_times": {"this_property": ["Our DFT code, r²SCAN single point (8 atoms, 120 k-points): 4 s on 4 vCPUs (Intel Xeon 6975P-C).", "Our DFT code, HSE06 single point (8 atoms, 72 k-points): 10 s on 16 vCPUs (AMD EPYC).", "Our DFT code, r²SCAN single point with band energies (8 atoms, 243 k-points, bands at 4 k-points): 7 s on 4 vCPUs (AMD EPYC 9R45).", "Our DFT code, r²SCAN DFPT Γ-point phonons, permittivity and Born charges with their ground state (8 atoms, 120 k-points, further k-points of its own for the field's response): 43 s on 4 vCPUs (Intel Xeon Platinum 8488C).", "pydefect, finite-size charge corrections, 35 runs: 2 to 3 s each on 4 vCPUs, summing to 71 s.", "Its runs, timed or not, include those on the perfect crystal, and the semilocal search for the defect's structures."]}}